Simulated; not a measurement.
{"formula": "C10H12N4OS", "space_group": "P-1", "property": "effective masses", "method": {"name": "r²SCAN+rVV10 without spin–orbit coupling or phonons, as the bare bands' conductivity masses, averaged over each edge's carriers at 300 K", "program": "The DFT code and BoltzTraP2 26.3.1"}, "notes": ["A carrier's mass is the harmonic mean over directions.", "The distance to the next band is the least at one k-point, among the states within 0.1 eV of the edge.", "Values are capped at 50 mₑ. A heavier mass is only rough, and the interpolation's noise can make it far too light.", "Coordinates of k are in the reciprocal axes of the conventional cell.", "The remaining notes are on the crystal's structure and ground state.", "In a crystal of molecules, the gap in r²SCAN+rVV10 was typically 35 to 45% narrower than by G₀W₀ in our tests."], "values": {"electron_mass_mₑ": 4.7, "electron_masses_by_direction_mₑ": {"along a": 1.8, "at 14° from the normal to the ac plane": 20, "at 16° from c": "over 50"}, "electron_density_of_states_mass_mₑ": 5.0, "effective_density_of_conduction_states_at_300_K_per_cm3": 2.8e+20, "conduction_bottom_at": "zone-boundary point k = (0.5, 0.5, 0.5)", "distance_to_the_next_conduction_band_eV": 0.19, "hole_mass_mₑ": 6.4, "hole_masses_by_direction_mₑ": {"at 9° from [1−10]": 2.4, "at 14° from [110]": 19, "normal to the ab plane": "over 50"}, "hole_density_of_states_mass_mₑ": 8.1, "effective_density_of_valence_states_at_300_K_per_cm3": 5.8e+20, "valence_top_at": "near k = (0.32, 0.39, 0.55)", "distance_to_the_next_valence_band_eV": 0.16}, "structure": {"cell": {"a": 5.895, "b": 6.345, "c": 15.294, "alpha": 89.17, "beta": 83.79, "gamma": 65.69}, "sites": [["C", "2i", 0.0763, 0.1664, 0.1316], ["C", "2i", 0.073, 0.131, 0.8679], ["C", "2i", 0.1162, 0.9435, 0.1058], ["C", "2i", 0.1452, 0.6863, 0.8191], ["C", "2i", 0.1602, 0.7023, 0.3306], ["C", "2i", 0.1586, 0.0167, 0.5923], ["C", "2i", 0.2941, 0.9882, 0.819], ["C", "2i", 0.3508, 0.786, 0.051], ["C", "2i", 0.3326, 0.763, 0.7956], ["C", "2i", 0.4088, 0.5897, 0.2788], ["H", "2i", 0.0452, 0.3047, 0.8871], ["H", "2i", 0.093, 0.2221, 0.3272], ["H", "2i", 0.166, 0.5162, 0.7988], ["H", "2i", 0.2214, 0.2281, 0.1141], ["H", "2i", 0.2591, 0.0831, 0.4053], ["H", "2i", 0.3151, 0.7752, 0.9828], ["H", "2i", 0.3322, 0.2423, 0.5606], ["H", "2i", 0.4205, 0.6101, 0.0752], ["H", "2i", 0.4191, 0.6995, 0.2239], ["H", "2i", 0.4408, 0.0443, 0.7973], ["H", "2i", 0.4452, 0.426, 0.6794], ["H", "2i", 0.4992, 0.8468, 0.0505], ["O", "2i", 0.4395, 0.3696, 0.2488], ["N", "2i", 0.0059, 0.6096, 0.3573], ["N", "2i", 0.0688, 0.9282, 0.3584], ["N", "2i", 0.1904, 0.214, 0.5961], ["N", "2i", 0.2062, 0.0612, 0.3458], ["S", "2i", 0.3429, 0.7604, 0.5424]], "relaxed_in": "r²SCAN+rVV10", "starting_structure": "a measured one from the Crystallography Open Database"}, "ground_state": {"method": "r²SCAN+rVV10", "program": "dft", "energy_above_hull_meV_per_atom": 246, "magnetic_order": "none"}, "notes_on_the_results": {"notes": ["Electrons, whose edge lies at the zone-boundary point k = (0.5, 0.5, 0.5): 1.76 mₑ along a, 19.9 at 14° from the normal to the ac plane and 52 at 16° from c, with a harmonic mean of 4.71. Their density-of-states mass, with all bands and valleys, is 4.96 mₑ. At the edge's own wavevector, the next band lies 0.22 eV higher. Among the states within 0.1 eV of the edge, that vertical distance falls to about 0.19 eV.", "The valence band comes within 0.02 eV of its top at the zone-boundary point k = (0.5, 0.5, 0.5) too.", "Holes, whose edge lies at a point near k = (0.32, 0.39, 0.55): 2.44 mₑ at 9° from [1−10], 19.2 at 14° from [110] and 190 normal to the ab plane, with a harmonic mean of 6.42. Their band comes within 0.02 eV of that edge at the zone-boundary point k = (0.5, 0.5, 0.5), where the gap counts as direct. Their density-of-states mass, with all bands and valleys, is 8.09 mₑ. At the edge's own wavevector, the next band lies 0.29 eV lower. Among the states within 0.1 eV of the edge, that vertical distance falls to about 0.16 eV."], "on_the_method": {"known_error": "We have no test on crystals of molecules or on bands as narrow as its electrons' and holes', whose masses depend strongly on the functional, and whose real carriers often hop as small polarons."}}, "run_times": {"this_property": ["r²SCAN+rVV10 single point with band energies, 5 runs (56 atoms, 24 k-points): from 9 s (bands at 1 k-point) to 42 s (bands at 320 k-points) on 16 vCPUs, summing to 2.3 min.", "BoltzTraP2, band interpolation and Boltzmann transport (56 atoms, 7 bands, 322 irreducible k-points): 3 s on 4 vCPUs (AMD EPYC).", "Together these used 37 vCPU-minutes."]}}